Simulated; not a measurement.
{"property": "adsorption energy", "adsorbate": "AlHMe2", "adsorbate_name": "hydridodimethylaluminium", "adsorbate_formula": "C2H7Al", "surface": "α-quartz SiO₂(0001) with 9.7 geminal silanols per nm²", "series": ["Adsorption of compounds of Al on α-quartz SiO₂(0001) with 9.7 geminal silanols per nm², changing the ligands", "Adsorption of AlHMe2 on hydroxylated SiO₂, changing its form and face"], "definition": "The energy of the slab with one adsorbate, less those of the relaxed clean slab and the free adsorbate, so that a negative one means binding. It has no zero-point, thermal or spin–orbit term.", "method": "Plane-wave PAW DFT, with a dipole correction and Gaussian smearing of 0.01 eV, extrapolated to none. r²SCAN+rVV10 relaxed the slabs at a cutoff of 570 eV with the Γ point. rev-vdW-DF2, RPBE-D3, HSE06-D3 and ωB97M-V are self-consistent single points on those structures, at 510 eV (570 for ωB97M-V). D3 is the dftd3 library's, with zero damping for RPBE and Becke–Johnson damping for HSE06. The free adsorbate is in a box, at Γ, relaxed from a conformer that the learned potential OrbMol chose. The DFT code's cutoffs are the middle of a smooth edge, and its single points have its search for lower electronic states. The slab's runs have no spin, and that with the adsorbate was tested for a magnetic state.", "slab": "The slab was cut from the bulk crystal, with five planes of Si. Its lowest layers are held at the bulk's places, and their cut bonds are capped with OH. Its top was annealed with the learned potential PET-MAD-S 1.6, and r²SCAN+rVV10 then chose among several forms. Its cell has 35 Si, 84 O and 28 H, and one adsorbate on one side, which is 0.70 per nm².", "search": "The learned potential PET-MAD with D3 proposed poses from 80 starts and 48 further moves. DFT took a few steps in 10 trials, and went on to relax 3. The search was for the whole molecule, and didn't look for its reactions, whose products may lie much lower. Starts were put in contact, so a barrier may lie between the gas and a structure here.", "known_errors": "Against 14 measured energies of small molecules on hydroxylated silica, r²SCAN+rVV10 failed our check. It missed them by 0.51 eV on average (95% of their mean), mostly binding too strongly, and changes between like cases by 0.30 eV (326%). The other methods' errors in the energies were 83% in rev-vdW-DF2, 78% in RPBE-D3, 101% in HSE06-D3 and 93% in ωB97M-V. All but one of those cases set a powder against the best site of a small patch of glass, which has deep hollows and strained Si. They leave out additions across a Si–O bond, by a rule made after the first results. On quartz, the one crystal, r²SCAN+rVV10's error was 5%. None of those adsorbates had Al. In 76 adsorptions of molecules on silicon and, less often, its oxide and nitride, mostly weak ones, the mean differences from our values corrected to CCSD(T) were 8% (0.05 eV) for r²SCAN+rVV10, 10% for rev-vdW-DF2, 12% for ωB97M-V, 15% for RPBE-D3 and 17% for HSE06-D3. In 70 random cases, two searches that were at least as thorough as this one differed by over 0.05 eV in five (by up to 1.2 eV, or about 50%), and in a sixth only one of them found a minimum with the molecule whole. So a lower structure is missed in a few per cent or more. In 25 cases, 1.3 to 2 times the area moved the energy by 0.02 eV on average (1%), and 0.19 at most. In 27 cases on nine crystalline faces, a slab half as thick again moved it by 0.01 eV on average (1%) and 0.08 at most, but on rutile TiO₂(110) the thickness moved it by up to 0.3 eV (12%).", "notes": ["The energies count from a single molecule, but its vapour can be largely dimers or larger clusters, from which it would bind less strongly."], "adsorption_energy_eV": {"r²SCAN+rVV10": -1.23, "rev-vdW-DF2": -1.07, "RPBE-D3": -0.91, "HSE06-D3": -1.22, "ωB97M-V": -1.11}, "agreement": "The 5 functionals agree on the sign. They span 0.32 eV, or 26% of r²SCAN+rVV10's value.", "log10_of_the_desorption_rate_per_s": {"about": "Only an estimate, which takes the binding energy for the barrier. Its prefactor of 1e16 per second is assumed, and could be off by two or three powers of ten. Each 0.1 eV of error in the energy is about another, and r²SCAN+rVV10 mostly binds too strongly, so the true rate is probably higher, and may lie outside the range. A reaction may come first.", "150 °C": {"r²SCAN+rVV10": 1, "range_over_the_functionals": [1, 5]}, "300 °C": {"r²SCAN+rVV10": 5, "range_over_the_functionals": [5, 8]}}, "in_r²SCAN+rVV10": {"geometry": {"about": "A bond here is a distance within 0.4 Å of the sum of two covalent radii, or 0.3 Å with H.", "binding": "Its Al is bonded to 1 O of the surface.", "bonds_to_the_surface": {"adsorbate Al (which had bonds to 2 C and 1 H) to surface O (which had bonds to 1 H and 1 Si)": {"ang": [1.97], "bond_index_ICOBI": [0.36]}}, "height_of_its_lowest_Al_over_the_outermost_O_ang": 1.89, "its_most_changed_bonds_free_and_adsorbed_ang": {"Al–H": [[1.591, 1.639]], "Al–C": [[1.948, 1.968], [1.948, 1.953]]}, "angles_free_and_adsorbed_deg": {"at its bonded Al": [[118.6, 119.0, 122.4], [111.0, 115.1, 121.8]]}, "largest_move_in_the_slab_but_for_H_ang": {"O": 0.51}, "shortest_distance_to_its_periodic_images_ang": 8.1}, "parts_of_the_energy_eV": {"straining_the_slab": 0.43, "straining_the_adsorbate": 0.29, "joining_the_two_in_those_shapes": -1.95}, "rVV10's_term_within_the_whole_eV": -0.24, "bader_charges_e": {"net_on_the_adsorbate's_atoms": 0.1, "at_its_closest_bonds_before_and_after": {"adsorbate Al (which had bonds to 2 C and 1 H)": [2.32, 2.4], "surface O (which had bonds to 1 H and 1 Si)": [-1.5, -1.58]}}, "dipole_of_the_free_adsorbate_debye": 0.69, "shift_of_the_vacuum_level_on_adsorption_eV": 0.29, "structure": {"about": "In Å, from the slab's nearest atom, with z along the outward normal.", "cell_ang": [[12.878, 0.0, 0.0], [-6.439, 11.153, 0.0], [0.0, 0.0, 30.0]], "adsorbate": ["Al -2.29 0.07 1.03", "H -0.91 -0.78 0.79", "C -3.62 -0.81 2.15", "H -3.75 -1.87 1.90", "H -4.60 -0.33 2.06", "H -3.35 -0.77 3.21", "C -1.91 2.00 1.20", "H -2.79 2.58 1.48", "H -1.16 2.15 1.98", "H -1.49 2.45 0.29"], "nearest_atoms_of_the_slab": ["H 0.00 0.00 0.00", "O -3.00 -0.11 -0.79", "O 0.64 0.45 -0.63", "H -3.22 -1.08 -0.96", "H 0.81 2.15 -0.77", "O -2.10 1.90 -2.23", "H -1.46 4.98 -0.66", "H -3.92 3.80 -0.82", "O -4.38 2.15 -0.86", "O -3.37 -2.68 -0.87", "H -4.31 -2.93 -0.81", "O 1.17 3.04 -0.99", "O -0.51 5.19 -0.71", "Si -3.45 1.16 -1.75", "O -3.47 4.66 -1.02", "Si 0.39 4.26 -1.71", "Si 1.39 -0.50 -1.72", "H -5.33 1.92 -0.83", "H 1.68 -2.64 -0.86", "O -1.14 -2.79 -2.24", "O -0.56 3.85 -2.97", "O 2.12 -1.79 -1.07", "Si -1.62 2.77 -3.51"]}}, "orbital_levels_from_the_vacuum_eV": {"about": "A thin slab's edges differ from a thick crystal's, and may be those of either face. An empty level within 1.2 eV of the vacuum is left out.", "r²SCAN+rVV10": {"clean_slab_over_the_whole_zone": {"highest_filled": -8.37, "lowest_empty": -1.91}, "free_adsorbate": {"highest_filled": -6.74, "lowest_empty": -1.21}, "with_the_adsorbate_on_the_mesh": {"highest_filled": -6.61, "lowest_empty": -2.17, "shares_of_those_on_the_adsorbate": [0.97, 0.01]}}, "HSE06": {"clean_slab_over_the_whole_zone": {"highest_filled": -9.29, "lowest_empty": -1.64}, "free_adsorbate": {"highest_filled": -7.38, "lowest_empty": -1.21}, "with_the_adsorbate_on_the_mesh": {"highest_filled": -7.22, "lowest_empty": -1.91, "shares_of_those_on_the_adsorbate": [0.97, 0.01]}}}, "runs_below": "They are those on the slab with its adsorbate, and any that ran out of memory. The references' had like inputs, and are left out with their warnings. The first steps were stopped after six on purpose, which the DFT code can call a failure.", "run_times": ["search for poses with the learned potential PET-MAD-S 1.6.0 and D3 (157 atoms): 2,119 s on 16 vCPUs (AMD EPYC).", "r²SCAN+rVV10 first steps from several poses in the DFT code, 3 runs (157 atoms): 248 to 480 s each on 8 vCPUs (AMD EPYC, Intel Xeon).", "r²SCAN+rVV10 relaxation, 3 runs (157 atoms): 28 to 148 s each on 8 vCPUs (AMD EPYC, Intel Xeon).", "r²SCAN+rVV10 single point, 2 runs (157 atoms): 255 to 302 s each on 8 vCPUs (Intel Xeon).", "rev-vdW-DF2 and RPBE single points (157 atoms): 42 s on 8 vCPUs (AMD EPYC).", "HSE06 single point (157 atoms): 299 s on 8 vCPUs (AMD EPYC).", "run in the DFT code that needed more memory: 542 s on 8 vCPUs (AMD EPYC).", "ωB97M-V single point (157 atoms): 1,072 s on 16 vCPUs (Intel Xeon)."]}